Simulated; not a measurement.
{"formula": "La3Au2Ga3", "space_group": "Cmcm", "property": "relaxed structure and formation energy", "method": {"name": "r²SCAN", "program": "our DFT code", "known_error": "On alloys and other crystals with few anions or none in our tests, it missed measured formation enthalpies by 0.05 eV per atom and volumes by 1.5% on average. Its competing phases and elements may have used any of our builds. Put on one zero, their energies agreed within 0.13 meV per atom in nine of ten, but about one magnetic run in fifty ended in another state."}, "notes": ["The values with spin–orbit coupling rest on a further run, with no atom moved. All the others leave it out. In our tests on six compounds, our DFT code and VASP differed by 0.01 eV per atom on average in the coupling's effect on the formation energy.", "The hull is built from a list of measured and predicted phases of these elements, in the same method. Most of those were relaxed by a learned potential and then loosely by DFT, which in a few left the potential's cell as it was.", "In our tests the cohesive energies of 22 transition metals missed by 0.4 eV per atom on average, and a compound carries its elements' errors in proportion.", "The states at the Fermi level are averaged over about 0.1 eV.", "A label such as La1 counts that element's sites, in the structure's order.", "The formation energy is relative to double hcp La, fcc Au and α-Ga.", "Our list of phases has no other structure of this formula, so none was compared."], "values": {"formation_energy_eV_per_atom": -0.815, "energy_above_hull_meV_per_atom": 57, "cohesive_energy_eV_per_atom": 4.21, "band_gap_eV": 0.0, "states_at_fermi_level_per_eV_per_atom": 0.74, "unenhanced_sommerfeld_coefficient_mJ_per_K2_per_mol_of_atoms": 1.76, "density_g_per_cm3": 8.53, "volume_Å3_per_atom": 24.82, "magnetic_order": "none", "formation_energy_with_spin_orbit_eV_per_atom": -0.834, "band_gap_with_spin_orbit_eV": 0.0, "states_at_fermi_level_with_spin_orbit_per_eV_per_atom": 0.71, "dimensions_of_bonding": 3, "is_polar": false, "nearest_neighbours_Å": {"Ga–Ga": 2.52, "Au–Ga": 2.66, "La–Ga": 3.19, "La–Au": 3.23}, "neighbours": {"La1": "5 Ga (1 at 3.19, 2 at 3.27 and 2 at 3.28 Å), 4 Au at 3.27 Å and 2 La at 3.78 Å", "La2": "4 Au (2 at 3.23, 1 at 3.27 and 1 at 3.37 Å), 7 Ga at 3.23 to 3.46 Å and 1 La at 3.78 Å", "Au": "4 Ga (2 at 2.66, 1 at 2.74 and 1 at 3.46 Å) and 6 La (2 at 3.23, 3 at 3.27 and 1 at 3.37 Å)", "Ga1": "2 Au at 2.74 Å (107° apart) and 7 La (1 at 3.19, 2 at 3.28 and 4 at 3.32 Å)", "Ga2": "1 Ga at 2.52 Å, 3 Au (2 at 2.66 and 1 at 3.46 Å) and 6 La (2 at 3.23, 2 at 3.27 and 2 at 3.46 Å)"}, "lowest_mixture_of_other_formulas": [{"formula": "LaGa2", "space_group": "P6/mmm", "share_of_atoms": 0.375, "formation_energy_eV_per_atom": -0.819, "structure_is_from": "the Materials Project"}, {"formula": "LaAuGa", "space_group": "Imm2", "share_of_atoms": 0.375, "formation_energy_eV_per_atom": -0.905, "structure_is_from": "Alexandria"}, {"formula": "LaAu", "space_group": "Cmcm", "share_of_atoms": 0.25, "formation_energy_eV_per_atom": -0.9, "structure_is_from": "the Materials Project"}], "energy_above_that_mixture_meV_per_atom": 57}, "structure": {"cell": {"a": 4.579, "b": 11.069, "c": 15.672}, "sites": [["La", "4c", 0, 0.1093, 0.25], ["La", "8f", 0, 0.3797, 0.1027], ["Au", "8f", 0, 0.3254, 0.6088], ["Ga", "4c", 0, 0.8212, 0.25], ["Ga", "8f", 0, 0.0971, 0.0418]], "relaxed_in": "r²SCAN", "before_relaxation": {"source": "a calculated one from the Alexandria database", "space_group": "Cmcm", "cell": {"a": 4.636, "b": 10.977, "c": 15.587}, "sites": [["La", "4c", 0, 0.1207, 0.25], ["La", "8f", 0, 0.3908, 0.106], ["Au", "8f", 0, 0.3125, 0.6044], ["Ga", "4c", 0, 0.8329, 0.25], ["Ga", "8f", 0, 0.1052, 0.0381]]}}, "notes_on_the_results": {"notes": ["DFT reaches this structure both by itself and after a learned potential has taken the relaxation's first steps. No distortion of lower symmetry was looked for, except any that an order of spins or orbitals brings, so the crystal may be unstable against one.", "No lower state came from starting with parallel or opposed spins."]}, "run_times": {"relaxation_and_ground_state": ["The learned potential PET-MAD, first guess at the structure, which DFT may not use (16 atoms): 16 s on 4 vCPUs (AMD EPYC).", "Our DFT code, r²SCAN single point, 3 runs (16 atoms): from 28 s (96 k-points, light settings) to 45 s (30 k-points, spin-polarised) on 4 vCPUs (Intel Xeon), summing to 1.9 min.", "Our DFT code, r²SCAN single point, 9 runs: from 9 s (16 atoms, 96 k-points, spin-polarised, light settings) to 52 s (32 atoms, 48 k-points, spin-polarised, light settings) on 16 vCPUs, summing to 3.9 min.", "Our DFT code, r²SCAN relaxation, 2 runs (16 atoms): 17 s (40 k-points, 5 steps) and 32 s (120 k-points, 7 steps) on 16 vCPUs (Intel Xeon).", "Our DFT code, r²SCAN single point with band energies (16 atoms, 120 k-points, bands at 130 k-points): 20 s on 16 vCPUs (Intel Xeon).", "Our DFT code, r²SCAN single point with density of states (16 atoms, 54 k-points, 432-point k-mesh for the density of states): 20 s on 16 vCPUs (Intel Xeon).", "Our DFT code, r²SCAN+SOC single point with density of states (16 atoms, 54 k-points, 432-point k-mesh for the density of states): 74 s on 16 vCPUs (Intel Xeon).", "Together these used 1.9 vCPU-hours."]}}